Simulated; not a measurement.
{"formula": "Li2TaNbO6", "space_group": "P4mm", "property": "effective masses", "method": {"name": "r²SCAN without spin–orbit coupling or phonons, as the bare bands' conductivity masses, averaged over each edge's carriers at 300 K", "program": "The DFT code and BoltzTraP2 26.3.1", "known_error": "In our tests against HSE06 with spin–orbit coupling, r²SCAN's mean masses were 8% off for the electrons of 12 semiconductors and 13% off for the holes of nine, which were mostly too light."}, "notes": ["A carrier's mass is the harmonic mean over directions.", "The distance to the next band is the least at one k-point, among the states within 0.1 eV of the edge.", "The remaining notes are on the crystal's structure and ground state.", "The gap in r²SCAN is typically 20 to 30% too narrow, by our tests."], "structure": {"cell": {"a": 5.526, "c": 4.07}, "sites": [["Li", "2c", 0.5, 0, 0], ["Ta", "1a", 0, 0, 0.2643], ["Nb", "1b", 0.5, 0.5, 0.2705], ["O", "1a", 0, 0, 0.7101], ["O", "1b", 0.5, 0.5, 0.7084], ["O", "4d", 0.25, 0.25, 0.1854]], "relaxed_in": "r²SCAN", "starting_structure": "a calculated one from the Alexandria database"}, "values": {"electron_mass_mₑ": 0.54, "electron_masses_by_direction_mₑ": {"in the ab plane": 0.36, "along c": 41}, "electron_density_of_states_mass_mₑ": 1.5, "effective_density_of_conduction_states_at_300_K_per_cm3": 4.4e+19, "conduction_bottom_at": "Γ", "distance_to_the_next_conduction_band_eV": 1.65, "hole_mass_mₑ": 1.8, "hole_masses_by_direction_mₑ": {"in the ab plane": 2.6, "along c": 1.1}, "hole_density_of_states_mass_mₑ": 8.2, "effective_density_of_valence_states_at_300_K_per_cm3": 5.9e+20, "valence_top_at": "A", "distance_to_the_next_valence_band_eV": 0.0}, "ground_state": {"method": "r²SCAN", "program": "dft", "energy_above_hull_meV_per_atom": 91, "magnetic_order": "none"}, "notes_on_the_results": {"notes": ["Two bands meet at the valence top."]}, "run_times": {"this_property": ["r²SCAN single point with band energies, 2 runs (10 atoms, 72 k-points): 5 s (bands at 58 k-points) and 6 s (bands at 1 k-point) on 4 vCPUs (AMD EPYC).", "r²SCAN single point with band energies, 5 runs (10 atoms, 72 k-points): from 5 s to 12 s (both of those: bands at 320 k-points) on 16 vCPUs (AMD EPYC), summing to 39 s.", "BoltzTraP2, band interpolation and Boltzmann transport (10 atoms, 4 bands, 710 irreducible k-points): 29 s on 4 vCPUs (AMD EPYC).", "Together these used 13 vCPU-minutes."]}}